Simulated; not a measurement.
{"formula": "SrMgB2O5", "space_group": "P2_1/c", "property": "surface energy and band edges", "of": {"face": "(1 0 0)", "termination": "O, with O at 0.13 Å and MgB at 0.29 Å beneath it as cut"}, "method": {"name": "r²SCAN on a slab, with HSE06 for the band edges that are marked so", "program": "dft", "known_error": "In our tests on ten faces, ionisation energies were on average 0.4 eV off in HSE06 and 0.8 in r²SCAN, and up to 1.1 and 1.7 too low (MgO), and seven faces' affinities 0.3 and 0.4 eV off on average, and up to 0.9 and 1.2; the surface energy is untested."}, "notes": ["The band edges are the crystal's own, and leave out the face's states in the gap.", "The cut breaks 6.2 Mg–O (2.04 Å) and 6.2 Sr–O (2.78 Å) bonds per nm², for the two new faces together.", "The slab is bare and stoichiometric. A learned potential (PET-OMat) chose its cut and starting positions, from which r²SCAN relaxed it, with its middle held. A reconstruction may have been missed.", "The remaining notes are on the crystal's structure and ground state.", "The gap in r²SCAN is typically 20 to 30% too narrow, by our tests."], "caution": "Some of these results are doubtful; see the notes after them.", "structure": {"cell": {"a": 6.466, "b": 5.333, "c": 12.036, "beta": 102.59}, "sites": [["Sr", "4e", 0.1852, 0.1097, 0.1905], ["Mg", "4e", 0.347, 0.5857, 0.3945], ["B", "4e", 0.183, 0.0904, 0.4325], ["B", "4e", 0.3558, 0.6334, 0.1172], ["O", "4e", 0.1281, 0.1817, 0.8845], ["O", "4e", 0.1514, 0.6226, 0.8699], ["O", "4e", 0.2849, 0.082, 0.5493], ["O", "4e", 0.3774, 0.6036, 0.2303], ["O", "4e", 0.3978, 0.6493, 0.5666]], "relaxed_in": "r²SCAN", "starting_structure": "a calculated one from the Materials Project", "slab": {"atoms": 108, "thickness_A": 18.9, "surface_cell": {"a": 5.33, "b": 12.04, "gamma": 90.0}}}, "values": {"surface_energy_J_per_m2": 0.64, "ionisation_energy_eV": 6.48, "electron_affinity_eV": 0.97, "ionisation_energy_hse06_eV": 7.32, "electron_affinity_hse06_eV": 0.69, "gap_at_face_eV": 4.9, "filled_surface_states_above_valence_top_eV": 0.15, "empty_surface_states_below_conduction_bottom_eV": 0.47, "tensile_surface_stress_averaged_over_directions_N_per_m": 1.3, "outer_atoms_move_out_from_slab_middle_A": {"O": 0.04}}, "ground_state": {"method": "r²SCAN", "program": "dft", "energy_above_hull_meV_per_atom": 0, "magnetic_order": "none"}, "notes_on_the_results": {"notes": ["The lowest of the face's empty states lies only 1.43 eV under the vacuum level, and so may reach well outside the face.", "Another cut of this face gives 0.6 J/m²."]}, "run_times": {"this_property": ["The learned potential PET-OMat, first guess at the structure, which DFT may not use (36 atoms): 12 s on 4 vCPUs (Intel Xeon).", "The learned potential PET-OMat, screening and relaxations of candidate slabs, 4 runs: from 3.0 min (at most 128 atoms, 1 face) to 16 min (at most 128 atoms, 12 faces) on 16 vCPUs (AMD EPYC), summing to 32 min.", "r²SCAN relaxation in a fixed cell, 10 runs (cell with vacuum): from 18 s (36 atoms, 12 k-points, 6 steps) to 78 s (108 atoms, 8 k-points, 7 steps) on 16 vCPUs (AMD EPYC), summing to 8.1 min.", "r²SCAN single point, 13 runs: from 9 s (36 atoms, 48 k-points) to 48 s (108 atoms, 8 k-points, cell with vacuum) on 16 vCPUs (AMD EPYC), summing to 5.8 min.", "r²SCAN single point, 5 runs: from 16 s (36 atoms, 32 k-points) to 25 s (72 atoms, 3 k-points, cell with vacuum) on 4 vCPUs (AMD EPYC), summing to 1.8 min.", "r²SCAN single point with band energies, 5 runs (cell with vacuum): from 62 s (72 atoms, 16 k-points, bands at 22 k-points) to 2.0 min (108 atoms, 8 k-points, bands at 18 k-points) on 16 vCPUs (AMD EPYC), summing to 7.3 min.", "r²SCAN single point with band energies, 2 runs (36 atoms, bands at 1 k-point): 13 s (12 k-points) and 19 s (18 k-points) on 4 vCPUs (Intel Xeon).", "HSE06 single point with band energies (36 atoms, 12 k-points, bands at 2 k-points): 29 s on 16 vCPUs (AMD EPYC).", "HSE06 single point, 5 runs (cell with vacuum): from 38 s (36 atoms, 6 k-points) to 77 s (72 atoms, 3 k-points) on 16 vCPUs (AMD EPYC), summing to 5.0 min.", "Together these used 16 vCPU-hours.", "These runs were for 5 cuts of its faces together."]}}